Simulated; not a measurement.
{"step": "MoBr4* + Si* → MoBr3* + SiBr*", "covered_by": "Si*, 21 in the cell, or 16.9 a nm²", "face": "tetragonal MoSi₂(112)", "about": "Part of a network of reactions for the thermal atomic layer deposition of MoSi2 on itself. The slab was cut from the crystal at rev-vdW-DF2's lattice (a = 3.215, c = 7.867 Å), and is 8.3 Å thick, with its lowest 57% of atoms held and Si outermost. In rev-vdW-DF2 it had the lowest surface energy of 19 endings of 9 low-index faces that aren't polar, each in its smallest cell, at chemical potentials midway between those of the film's equilibria with its two neighbouring solids. In rev-vdW-DF2's tests of this slab with Cl, CO and an adatom, a finer k-mesh than the energies' moved an energy of adsorption by up to 0.02 eV (1.8%), a wider cell (where the site was the same) by 0.03 eV (2.3%), and more held layers by 0.09 eV (7.4%), where the percentages are of those energies' mean size. Its outer atoms shift off their symmetric places, in patterns that lie within 0.02 eV a cell of one another. The film is taken to be this form of the crystal, though it may grow in another, or be amorphous.", "method": "Plane-wave PAW DFT in our DFT code. rev-vdW-DF2 made the structures and vibrations, from starts that learned potentials proposed, and r²SCAN+rVV10, optB88-vdW and RPBE are single points on those structures. optB88-vdW is close kin to rev-vdW-DF2, so their agreement shows little. RPBE has no dispersion, so it binds large fragments too weakly, to the slab and to each other. A star marks what is adsorbed. Energies are electronic, with no zero-point energy unless they say so. PET-MAD ran with D3 dispersion. The slab is Mo24Si60, with its lowest 48 atoms held, in a cell of 1.24 nm² by 27.5 Å, with a dipole correction. Its k-mesh is 2×2 shifted for structures and 3×3 for energies, which are extrapolated from a Gaussian smearing of 0.2 eV. Each energy had a search for lower electronic states. rev-vdW-DF2's also tested for a magnet, and the other methods have spin only where it found one. In a bond or a structure the slab's atoms are marked (s) and the layer's (l), and z is from the slab's highest atom under the layer alone. Atoms count as bonded within 1.22 times the sum of their covalent radii plus 0.1 Å, and hollows of different stacking aren't told apart. Wavenumbers are with the slab held still, so by the reduced mass the stretch of a bond to one of its atoms is too low, by up to about half where that atom is much the lighter. The layer is held still too, so the stretch of a heavy atom's bond to one of its light atoms can be several times too low. The layer serves as the surface. Its atoms stay near their places in the lowest arrangement found in which all touch the slab, and none of the slab's moves by over about 1.8 Å. Each energy is taken against that layer alone. Whatever the equation names is added to the whole layer. Whether such a layer would form, or last at a process's temperature, isn't tested here. Each reactant and product is at its lowest found, in a cell of its own with the whole layer.", "the_layer_alone_in_rev-vdW-DF2": {"copies_by_their_bonds": {"Si to 1 Si": 10, "Si to 1 Mo and 2 Si": 5, "Si to 1 Mo and 3 Si": 2, "no bond to the slab": 2, "Si to 1 Mo and 1 Si": 1, "Si to 1 Mo and 4 Si": 1}, "contacts_of_bonding_length_between_copies": {"Si–Si": 33}, "it_rebuilds_the_face": "It moves atoms of the slab by up to about 1.6 Å."}, "search": "The learned potential PET-MAD began 18 scans and 40 guesses with the bonds half made, and refined the lowest. DFT tried 1 of its lowest paths, and a lower one may exist. Moves between sites are taken to be faster than the step.", "known_errors": ["Against 15 barriers of small molecules on Ru, Rh, Ir and NiAl, derived from measurements (three are those of functionals that match molecular beams, one of them RPBE), the mean absolute error was 0.41 eV (46% of the mean size) in rev-vdW-DF2, 0.50 (55%) in r²SCAN+rVV10, 0.35 (39%) in optB88-vdW and 0.16 (18%) in RPBE. On average rev-vdW-DF2 put the 7 from the gas 0.56 eV (77%) too low, the 5 splittings on the surface 0.29 eV (31%) too low and the 3 recombinations 0.28 eV (22%) too high. In rev-vdW-DF2, 29 differences between them of over 0.2 eV (0.87 on average) were 58% off, and 86% had the right sign. So rev-vdW-DF2 missed our pass mark (0.2 eV and 25%, with differences under 50% off and 85% right in sign). RPBE met it. Trends between faces are barely tested. No measured case had a halogen, a precursor or a large ligand, or was on Mo or a silicide.", "In all 26 whole reactions that were checked against tabulated enthalpies (of metal halides, carbonyls and RuO₄), all four methods put the way from the gaseous precursor to the film too far uphill, by a mean 1.6 to 1.9 eV a molecule (47% to 57% of the mean size). Their spread doesn't show this error, and how it's shared among the steps is unknown.", "That check is of clean faces. Among spectators only two values were checked, water's binding among O on Ru and CO's barrier to burning among O on Rh (with 0.44 of a layer, against the measured 0.5), and the mean absolute error was 0.18 eV (20% of the mean size) in rev-vdW-DF2, 0.33 (37%) in r²SCAN+rVV10, 0.18 (21%) in optB88-vdW and 0.27 (30%) in RPBE. These are too few for a pass.", "A lower arrangement may exist. A fragment that is no step's reactant has seldom had such a start.", "Of 161 random states and tops on covered faces, a search twice as long from another seed found one lower by over 0.1 eV for 29 (18%), by 1.12 eV at most, and only a higher one for 25. It found one for 1 of the 2 that had none.", "In 14 random cases with no spin in the narrower cells, VASP's r²SCAN+rVV10 gave the saddles' heights over their two ends within 0.008 eV of this program's on average (1.0% of their mean size), and 0.04 eV at worst."], "outcome": "The top is a saddle that was converged on DFT's forces, with a negative curvature along its mode. DFT relaxations from its two sides gave the structures before and after it. Those could stop at 0.05 eV/Å, so either may be a shelf and no true minimum.", "top_above_the_reactants_eV": {"covered": {"r²SCAN+rVV10": 0.31, "optB88-vdW": 0.35, "RPBE": 0.06}}, "rise_of_the_top_from_the_clean_face_eV": {"r²SCAN+rVV10": -1.05, "optB88-vdW": -0.7, "RPBE": -0.55, "signs": "agree"}, "rates": {"about": "By transition-state theory, at kT/h over the highest in free energy of the top and the two sides, with no tunnelling, diffusion or count of equivalent paths. Where two fragments meet, a constant is per site, and is to be multiplied by both coverages. The adsorbate's atoms vibrate harmonically on a rigid slab, with imaginary modes and those under 50 cm⁻¹ raised to that, which understates the entropy of what is loosely bound. They leave out the layer's own vibrations and the entropy of its arrangements. The products apart have no energy here, so no rise to them is counted.", "°C": [200, 300, 400], "forward": {"rev-vdW-DF2_zero_point_change_to_the_top_eV": 0.0, "rev-vdW-DF2_prefactor_over_the_top_at_300_°C_per_s": "3.0e+12", "log10_rate_constant_per_s": {"rev-vdW-DF2": [8.3, 9.1, 9.6], "r²SCAN+rVV10": [9.2, 9.8, 10.2], "optB88-vdW": [8.8, 9.5, 9.9], "RPBE": [11.9, 12.0, 12.1], "range": [3.6, 2.9, 2.5], "range_without_RPBE": [0.9, 0.7, 0.6]}}}, "in_rev-vdW-DF2": {"apart": {"MoBr4*": "Mo to 3 Si; Br to 1 Si (×2)", "Si*": "Si to 3 Si"}, "along_the_path": {"before": {"eV_against_the_top_on_the_structures_mesh": -0.07, "parting_Mo1–Br3_Å": 2.55, "forming_Br3–Si6_Å": 3.57, "bonded": "Mo to 2 Si; Br to 1 Si; Si to 4 Si"}, "top": {"eV_against_the_top_on_the_structures_mesh": 0.0, "parting_Mo1–Br3_Å": 2.69, "forming_Br3–Si6_Å": 2.92, "bonded": "Mo to 2 Si; Br to 1 Si; Si to 4 Si"}, "after": {"eV_against_the_top_on_the_structures_mesh": -0.36, "parting_Mo1–Br3_Å": 4.39, "forming_Br3–Si6_Å": 2.25, "bonded": "Mo to 2 Si; Si to 3 Si"}}, "at_the_top": {"bonds_to_the_slab_Å": {"Mo1–Si(l)": [2.5, 2.51], "Br4–Si(l)": [2.56], "Si6–Si(l)": [2.33, 2.38, 2.46, 2.76]}, "own_bonds_Å": {"Mo1–Br2": 2.51, "Mo1–Br3": 2.69, "Mo1–Br4": 2.67, "Mo1–Br5": 2.51}, "bader_charge_e": -0.82, "bader_charges_e": {"Mo1": 0.98, "Br2": -0.47, "Br3": -0.47, "Br4": -0.47, "Br5": -0.47, "Si6": 0.07}, "work_function_eV": {"the_layer_alone": 4.62, "with_it": 5.23}, "moment_of_the_cell_μB": 1.55, "wavenumbers_cm-1": "24i 23 36 52 56 79 84 89 98 114 123 140 157 181 225 258 278 351", "structure_Å": "Mo1 0.00 0.00 4.00; Br2 -2.41 -0.03 4.70; Br3 -0.14 -2.67 4.31; Br4 0.14 2.58 4.64; Br5 2.39 0.02 4.78; Si6 0.62 -4.65 2.30; Si(l) -1.02 1.13 1.99; Si(l) 1.23 -1.04 2.09; Si(l) 2.50 -6.10 2.43; Si(l) 1.40 -5.96 0.00; Si(l) 0.06 -2.74 0.86; Si(l) -1.50 -5.57 1.98"}}, "notes": ["The equation's Si* is a further atom on the whole layer, which is often bound more weakly than the layer's own, and its coverage isn't the layer's. Handing the same piece to the layer's own atoms is another step, the plain splitting."], "doubts": ["Some of these results are doubtful; see the notes after them."], "notes_on_the_results": {"doubts": ["MoBr4* moves distant atoms of the slab or the layer by up to 0.58 Å, so its energy may include a change of the face itself.", "In rev-vdW-DF2 1 of 4 starts of MoBr4* didn't stay as they were. The lowest of those became MoBr3* + Br*, 0.09 eV above the given state, which may be short-lived.", "Si* moves distant atoms of the slab or the layer by up to 0.55 Å, so its energy may include a change of the face itself.", "The top moves distant atoms of the slab or the layer by up to 0.55 Å, so its energy may include a change of the face itself."]}, "run_times": ["a search for a fragment's layers with the learned potential PET-MAD (113 atoms): 2,237 s on 16 vCPUs (AMD EPYC).", "anneals by molecular dynamics, and relaxations with a learned potential, and not DFT (105 atoms): 147 s on one shared H100.", "relaxations with a learned potential, and not DFT (105 atoms): 1 s on one shared H100.", "rev-vdW-DF2 relaxation of a slab in our DFT code, 5 runs (105 atoms): 58 to 155 s each on 16 vCPUs (AMD EPYC).", "rev-vdW-DF2 single point on a slab in our DFT code, with a search for lower electronic states, 5 runs (105 atoms): 14 to 514 s each on 16 vCPUs (AMD EPYC, Intel Xeon).", "a search for a fragment's poses with the learned potential PET-MAD (110 atoms): 943 s on 16 vCPUs (Intel Xeon).", "a search for a step's saddles with the learned potential PET-MAD (111 atoms): 2,289 s on 16 vCPUs (AMD EPYC).", "rev-vdW-DF2 search for a saddle and its ends in our DFT code, with the learned potential PET-MAD choosing the steps (111 atoms): 1,115 s on 16 vCPUs (Intel Xeon).", "r²SCAN+rVV10 single point on a slab in our DFT code, with a search for lower electronic states, 2 runs (105 atoms): 181 to 304 s each on 16 vCPUs (Intel Xeon).", "optB88-vdW single point on a slab in our DFT code, with a search for lower electronic states, 2 runs (105 atoms): 37 to 109 s each on 16 vCPUs (AMD EPYC, Intel Xeon).", "RPBE single point on a slab in our DFT code, with a search for lower electronic states, 2 runs (105 atoms): 45 to 53 s each on 16 vCPUs (Intel Xeon).", "rev-vdW-DF2 single point on a slab in our DFT code, with a search for lower electronic states (111 atoms): 257 s on 32 vCPUs (Intel Xeon).", "r²SCAN+rVV10 single point on a slab in our DFT code, with a search for lower electronic states (111 atoms): 298 s on 32 vCPUs (Intel Xeon).", "optB88-vdW single point on a slab in our DFT code, with a search for lower electronic states (111 atoms): 201 s on 32 vCPUs (AMD EPYC).", "RPBE single point on a slab in our DFT code, with a search for lower electronic states (111 atoms): 100 s on 32 vCPUs (AMD EPYC).", "rev-vdW-DF2 force constants of an adsorbate by finite differences in our DFT code (111 atoms): 1,575 s on 16 vCPUs (Intel Xeon)."]}